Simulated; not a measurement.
{"formula": "C2H9N4O4PS", "space_group": "P-1", "property": "refractive index and optical absorption", "method": {"name": "r²SCAN+rVV10 by independent particles, moved to HSE06's gap, without excitons, local fields, phonons or spin–orbit coupling", "program": "dft", "known_error": "In our tests on three crystals of molecules or rare-gas atoms the refractive index was 6 to 9% too high, partly because their relaxed cells are denser than the measured ones."}, "notes": ["Local fields, which are strong in a molecule or a molecular ion, would lower the index most along its bonds, and can halve the birefringence, though they hardly changed a carbonate's.", "The onsets rest on HSE06's gap, which is too narrow in such crystals, and leave out excitons, which lower a real edge and so take back much of that error, or reverse it. In our two tests, that gap lay 0.3 and 0.4 eV above the measured edge of absorption.", "Coordinates of k are in the reciprocal axes of the conventional cell.", "The remaining notes are on the crystal's structure and ground state.", "In a crystal of molecules, the gap in r²SCAN+rVV10 was typically 35 to 45% narrower than by G₀W₀ in our tests."], "values": {"refractive_index_at_long_wavelengths": 1.67, "electronic_permittivity": 2.79, "refractive_index_at_589_nm": 1.7, "refractive_index_at_589_nm_by_polarisation": {"at 39° from a": 1.52, "at 31° from b": 1.76, "at 49° from c": 1.81}, "birefringence_at_long_wavelengths": 0.254, "birefringence_at_589_nm": 0.285, "abbe_number": 30, "onset_of_direct_absorption_at_1_per_μm_eV": 4.63, "onset_above_band_gap_eV": 0.1, "onset_of_direct_absorption_at_10_per_μm_eV": 4.77, "direct_absorption_at_589_nm_per_μm": 0, "efficiency_of_an_ideal_solar_cell_0.5_μm_thick_by_direct_absorption_percent": 0.0}, "structure": {"cell": {"a": 4.435, "b": 8.286, "c": 11.371, "alpha": 88.41, "beta": 87.47, "gamma": 87.36}, "sites": [["C", "2i", 0.1094, 0.136, 0.2498], ["C", "2i", 0.1498, 0.649, 0.6295], ["H", "2i", 0.045, 0.8979, 0.2773], ["H", "2i", 0.0717, 0.4189, 0.6933], ["H", "2i", 0.1149, 0.968, 0.6137], ["H", "2i", 0.1634, 0.375, 0.2323], ["H", "2i", 0.3023, 0.4335, 0.5657], ["H", "2i", 0.3103, 0.5932, 0.9245], ["H", "2i", 0.3106, 0.2082, 0.0943], ["H", "2i", 0.2655, 0.2415, 0.8656], ["H", "2i", 0.3642, 0.0043, 0.1305], ["P", "2i", 0.2856, 0.6583, 0.1062], ["O", "2i", 0.0253, 0.721, 0.1861], ["O", "2i", 0.1636, 0.6555, 0.9787], ["O", "2i", 0.422, 0.4969, 0.1464], ["O", "2i", 0.4679, 0.2095, 0.9029], ["N", "2i", -0.0154, 0.9895, 0.6883], ["N", "2i", 0.0376, 0.2916, 0.28], ["N", "2i", 0.1609, 0.4893, 0.6263], ["N", "2i", 0.2906, 0.1171, 0.1545], ["S", "2i", 0.3439, 0.7627, 0.5294]], "relaxed_in": "r²SCAN+rVV10", "starting_structure": "a measured one from the Crystallography Open Database"}, "ground_state": {"method": "r²SCAN+rVV10", "program": "dft", "energy_above_hull_meV_per_atom": 49, "magnetic_order": "none"}, "notes_on_the_results": {"notes": ["Every transition is moved up by 0.86 eV, which makes the least direct gap 4.63 eV, as in HSE06. The band gap in HSE06 is 4.53 eV, and without phonons nothing is absorbed between the two.", "The transition across r²SCAN+rVV10's least direct gap, at a point near k = (0.36, 0.27, 0.48), is weak: its Kane energy 2|p|²/m is 0.12 eV, as a mean over polarisations. The first transition at that point whose mean Kane energy is 1 eV or more lies 0.46 eV higher.", "Some polarisation reaches 1 per μm at 4.63 eV, and at 4.77 eV all of them do, a spread of 0.14 eV. The first polarisation lies at 48° from b and the last at 42° from a, 81° apart.", "Up to 12 eV, the mean ε₂, smoothed by 0.1 eV, has 5 peaks, of which the lowest in energy and the most prominent are 2.6 at 5.1 eV, 2.2 at 6.3 eV, 1.6 at 7.9 eV and 2.4 at 11.6 eV."]}, "run_times": {"this_property": ["HSE06 single point with band energies (42 atoms, 18 k-points, bands at 8 k-points): 36 s on 16 vCPUs (Intel Xeon).", "r²SCAN+rVV10 single point with independent-particle optics (42 atoms, 40 k-points, 20-point k-mesh for the optics, 174 bands, k·p interpolation between the k-points): 30 s on 16 vCPUs (Intel Xeon).", "r²SCAN+rVV10 single point with independent-particle optics (42 atoms, 40 k-points, 1 k-point for the optics, 64 empty bands): 23 s on 16 vCPUs (AMD EPYC).", "Together these used 24 vCPU-minutes."]}}